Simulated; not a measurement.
{"property": "migration barrier of a dopant or an impurity", "host": "HfO2", "host_structure": "monoclinic", "guest": "Si", "defect": "interstitial Si", "charge": 4, "unpaired_electrons": 0, "choice_of_charge": "A rough first look in r²SCAN tried the charges +4, +2 and 0. This one was taken as the lowest of those over part of the gap. It needn't be the stable one at a given Fermi level.", "definition": "The highest point of the lowest path that was found on which the guest can travel without end in at least one direction, counted from the defect's lowest form (a form is a relaxed local minimum), at a fixed charge and spin. As for diffusion in equilibrium, the path needn't pass through that form, though a guest that starts there has to get out of it first. The guest may take a host atom's site while that atom stays beside it (within 3.3 Å for the lowest form, unless the path has a lower one, and about 4.7 Å on the way, or 0.3 Å more in the larger cell). It leaves out the energy to form the defect, and any trapping at others.", "method": "Plane-wave PAW DFT in our DFT code, on the host's r²SCAN lattice, with the supercell fixed and all atoms free. Forms were relaxed from many starts and joined by climbing-image elastic bands, in r²SCAN at 420 eV, in 96 sites with one mean-value k-point. The search then went on from its low forms and hops in 240 sites with the Γ point. In all it took 194 relaxations and 166 bands in r²SCAN. r²SCAN's barrier is from single points on the deciding structures, at 520 eV with one mean-value k-point. HSE06's adds to each of those the change from r²SCAN to HSE06 in the 96-site cell, where both relaxed the forms and the bands. HSE06 had no search of its own. The barrier has no spin polarisation. Single points at 420 eV, with the searches' k-points, then tested the lowest form and the highest saddle against r²SCAN's triplet and, if that lay under 2.5 eV above, against a start with opposite spins. Warnings about magnetism can come from those. A charged cell has a uniform background, and no correction, which would nearly cancel in a barrier. There is no zero-point, thermal, spin–orbit or added dispersion term.", "known_errors": "Against measured barriers of interstitials, r²SCAN missed 13 in covalent semiconductors, mostly silicon, by 0.11 eV on average (at worst 0.75 too low); 5 of H, Li and He in TiO₂, SnO₂ and In₂O₃ by 0.42 eV on average (at worst 1.15 too low); and 10 loosely measured ones, most in nitrides, by 0.43 eV on average (at worst 1.15 too low). HSE06 did about as well. None was of a halogen or in HfO₂, ZrO₂ or Al₂O₃, and a measured barrier can include trapping or be along a harder direction. The search can miss a lower form or path. A second one, with other random starts and twice the effort, moved 3 of 97 barriers by over 0.1 eV. VASP, on the same structures, came within 0.02 eV of 18 r²SCAN barriers of closed-shell defects in hosts with a gap, on average, and 0.11 at worst.", "migration_barrier_eV": {"r2SCAN": 2.44, "HSE06": 2.54}, "r2SCAN_barrier_is_for_travel": "within the (1 0 0) plane", "directions": {"about": "These are r²SCAN's as relaxed, and those by extent count from form A. Directions and planes are in the conventional cell, and stand for their equivalents, which together may span more dimensions than one path does. All but the lowest had a lighter search, and so are upper bounds.", "r2SCAN_barriers_by_extent_of_travel_eV": {"within the (1 0 0) plane": 2.44, "in all three dimensions": 3.46}}, "path": {"about": "Structures and energies here are r²SCAN's as relaxed, before the final single points, and energies count from form A. A letter stands for all of a form's copies by symmetry, and a hop may be taken either way. Up to five of the lowest forms are listed, with those on the path. Other atoms than those named may lie well off their sites.", "forms": {"A": {"r2SCAN_energy_eV": 0.0, "is": "Si between the sites. Nearest to the guest are 5 O at 1.70 to 1.77 Å."}, "B": {"r2SCAN_energy_eV": 0.91, "is": "Si between the sites, with a displaced Hf atom 2.8 Å from it. Nearest to the guest are 4 O at 1.61 to 1.65 Å."}, "C": {"r2SCAN_energy_eV": 0.93, "is": "Si between the sites. Nearest to the guest are 4 O at 1.59 to 1.65 Å."}, "D": {"r2SCAN_energy_eV": 0.95, "is": "Si between the sites. Nearest to the guest are 5 O at 1.65 to 1.83 Å."}, "E": {"r2SCAN_energy_eV": 1.09, "is": "Si between the sites. Nearest to the guest are 4 O at 1.59 to 1.64 Å."}, "F": {"r2SCAN_energy_eV": 1.49, "is": "Si between the sites. Nearest to the guest are 4 O at 1.57 to 1.62 Å."}}, "hops": [{"hop": 1, "between": ["F", "A"], "largest_moves": "Si by 1.6 Å", "r2SCAN_energies_along_it_eV": [1.49, 1.74, 2.44, 0.91, 0.36, 0.0], "is_the_highest": true}, {"hop": 2, "between": ["F", "C"], "largest_moves": "Si by 1.1 Å", "r2SCAN_energies_along_it_eV": [1.49, 1.93, 1.6, 1.1, 0.93]}, {"hop": 3, "between": ["C", "A"], "largest_moves": "Si by 1.2 Å", "r2SCAN_energies_along_it_eV": [0.93, 1.33, 0.76, 0.35, 0.0]}], "a_sequence_of_hops_that_repeats": [1, 2, 3], "at_the_highest_saddle": "Nearest to the guest are 3 O at 1.59 to 1.61 Å and 1 O at 1.86 Å."}, "r2SCAN_as_relaxed_by_sites_in_the_supercell_eV": {"96": 2.51, "240": 2.44, "96, for the larger cell's form and saddle": 2.51}, "structures": {"about": "The cells are the host's r²SCAN ones. The atoms are those within 4.5 Å of the guest, in Å from it, as r²SCAN relaxed them. The saddle needn't lie beside the lowest form.", "space_group": "P2_1/c (14)", "conventional_cell_ang": [[5.114, 0.0, 0.0], [0.0, 5.182, 0.0], [-0.871, 0.0, 5.223]], "supercell_ang": [[-3.373, 10.363, -10.446], [3.373, 10.363, 10.446], [14.471, 0.0, 5.223]], "lowest_form": ["Si 0.00 0.00 0.00", "O -0.79 -1.33 0.69", "O 1.57 -0.68 -0.05", "O -0.18 0.85 1.47", "O -0.41 -0.53 -1.60", "O 0.18 1.60 -0.74", "Hf 1.70 0.56 -1.86", "Hf -2.27 0.00 1.60", "O -2.61 1.43 0.07", "Hf -1.64 -2.26 -1.18", "Hf 0.96 -2.67 1.08", "O 2.62 1.55 -0.05", "Hf 1.05 2.70 1.01", "O 1.57 -1.15 2.45", "O 0.16 -3.19 -0.85", "O -3.15 -1.06 -0.13", "Hf 3.17 0.07 1.49", "Hf -1.56 3.01 -1.15", "O -1.28 -0.64 3.33", "O 1.99 1.56 2.61", "O -2.16 1.54 -2.54", "Hf 0.50 0.37 3.65", "O 0.65 1.16 -3.46", "O -0.75 3.58 0.74", "O 2.46 -1.09 -2.77", "Hf -1.12 0.05 -3.77", "O -2.61 -1.13 -2.77", "Hf -3.78 0.43 -1.58", "O -3.07 1.54 2.68", "O 2.49 -3.60 0.02", "O -0.29 -4.04 1.75", "O 3.11 1.66 -2.70", "O 4.17 -1.49 0.66", "Hf 3.70 -2.21 -1.22"], "highest_saddle": ["Si 0.00 0.00 0.00", "O 0.63 -0.60 1.33", "O 1.00 0.62 -1.10", "O -1.61 -0.11 -0.11", "O -0.05 1.74 0.65", "O 0.27 -1.73 -1.47", "Hf -0.89 1.85 -1.53", "Hf 2.00 1.34 1.00", "Hf -1.38 -1.71 1.55", "Hf 2.26 -1.09 -1.71", "O -1.42 0.23 -2.71", "O -0.14 -3.12 0.81", "O 3.26 0.04 -0.06", "O -2.23 0.04 2.53", "O -2.42 -2.50 -0.20", "O -2.25 2.71 -0.29", "Hf -3.00 -1.07 -1.75", "Hf -3.45 1.15 0.96", "O 2.81 -2.48 -0.24", "O 0.40 3.22 -1.94", "O 2.81 0.14 2.56", "O 1.43 -0.42 -3.56", "Hf -0.77 -3.61 -1.17", "O 2.79 2.73 -0.25", "O -0.46 -2.11 3.31", "Hf 1.33 -1.06 3.59", "Hf -0.34 -1.36 -3.86", "O -4.01 0.52 -0.94", "Hf -1.20 3.76 1.40", "O 2.35 -2.55 2.35", "O 0.14 0.49 4.16", "O -1.81 -2.53 -2.83", "O 2.44 2.68 2.39", "O -2.74 2.58 2.34", "Hf 3.96 -1.46 1.38", "O -0.41 3.06 3.22", "Hf 1.71 -4.04 0.95"]}, "warnings_in_any_run_including_those_set_aside": {"cutoff_below_recommended": "The cutoff of 420 eV is below the recommended 500 eV.", "changed_orbitals": "An atom's p, d or f electrons moved to other orbitals or atoms between two SCF runs.", "lost_moment": "An atom or the cell lost its initial magnetic moment.", "changed_spin": "The magnetic moment of an atom or the cell changed by 0.1 Bohr magnetons between two SCF runs.", "neb_end_point": "The last end point is at least 2.113 eV higher than another geometry on the same side of the energy maximum, so the barrier from this end point is underestimated."}, "run_times": ["a first look at one charge, with several r²SCAN relaxations side by side, in our DFT code (97 atoms): 628 s on 16 vCPUs (AMD EPYC).", "a stretch of the search, which is many r²SCAN relaxations and elastic bands, in our DFT code, 6 runs (97 to 241 atoms): 3,503 to 6,680 s each on 16 vCPUs (AMD EPYC).", "r²SCAN single point, in our DFT code, 2 runs (97 atoms): 43 to 45 s each on 16 vCPUs (AMD EPYC).", "r²SCAN single point, at the higher cutoff and on the finer mesh, in our DFT code, 2 runs (241 atoms): 105 to 149 s each on 16 vCPUs (AMD EPYC).", "relaxations in r²SCAN and then in HSE06, in our DFT code (97 atoms): 178 s on 16 vCPUs (AMD EPYC).", "elastic bands in r²SCAN and then in HSE06, with their ends' relaxations, in our DFT code (97 atoms): 619 s on 16 vCPUs (AMD EPYC).", "HSE06 single point, in our DFT code (97 atoms): 114 s on 16 vCPUs (AMD EPYC).", "r²SCAN single points that test a closed shell against spin-polarised states, in our DFT code, 3 runs (97 to 241 atoms): 93 to 336 s each on 16 vCPUs (AMD EPYC)."]}